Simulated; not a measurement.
{"material": "amorphous Zn₇₇In₁₃Si₁₀ oxide", "nominal_atomic_percent": {"In": 6.0, "O": 53.81, "Si": 4.62, "Zn": 35.57}, "how_its_cells_were_made": "The learned potential PET-MAD-S 1.6 cooled 6 melts of about 100 atoms (starting temperature 2500 to 2800 K) at 54 to 180 K/ps, with its pressure corrected to DFT's, to 45% of their starting temperature, and then to 300 K in a few ps. VASP, in r²SCAN+rVV10 without spin, then relaxed each glass's atoms and volume at 0 K. Springs kept the hot anions from pairing. So fast a quench leaves more disorder than a real glass has, and the composition may really crystallise or unmix.", "cell": "Number 2 of 6. One cell's values scatter about the glass's.", "atoms_in_the_cell": {"In": 6, "O": 52, "Si": 4, "Zn": 35}, "structure": {"method": "A learned potential's quench, last relaxed in r²SCAN+rVV10 by our DFT code.", "cubic_cell_side_angstrom": 10.666, "positions_angstrom": {"In": [[9.44, 6.33, 1.61], [0.89, 1.5, 7.64], [9.17, 9.79, 2.29], [6.95, 6.17, 9.15], [2.34, 8.96, 8.42], [1.13, 4.08, 2.18]], "O": [[8.41, 4.67, 2.04], [0.89, 4.58, 8.58], [10.43, 3.36, 0.62], [6.7, 6.24, 3.78], [4.13, 0.84, 7.68], [5.14, 8.19, 1.53], [3.33, 9.82, 10.08], [4.69, 5.42, 1.88], [3.92, 6.6, 4.33], [7.41, 2.22, 10.6], [1.73, 0.88, 1.65], [6.66, 10.6, 7.95], [5.88, 7.99, 9.18], [6.24, 2.53, 7.56], [1.05, 7.84, 5.16], [10.38, 6.35, 10.36], [8.98, 9.86, 6.21], [9.34, 0.96, 1.26], [8.99, 6.7, 5.81], [7.1, 2.57, 2.91], [2.29, 4.79, 0.61], [3.73, 8.72, 6.78], [3.15, 7.05, 9.28], [0.45, 5.85, 2.98], [8.31, 4.62, 8.65], [5.37, 4.77, 9.55], [9.76, 1.94, 6.8], [0.48, 8.23, 8.71], [5.84, 5.77, 7.06], [0.16, 4.68, 6.05], [7.38, 9.58, 3.37], [8.01, 3.88, 5.45], [9.21, 0.63, 9.35], [1.65, 1.35, 9.47], [5.0, 0.82, 2.55], [4.9, 3.44, 4.92], [2.16, 8.16, 1.88], [1.43, 10.27, 6.95], [6.68, 8.31, 5.97], [7.56, 6.83, 0.48], [9.74, 8.79, 0.39], [2.82, 3.35, 3.18], [5.84, 0.7, 5.64], [8.6, 7.77, 8.86], [10.55, 2.67, 3.46], [7.26, 10.33, 0.51], [2.64, 5.6, 6.86], [4.35, 2.34, 0.32], [9.43, 7.83, 3.02], [2.07, 3.03, 6.73], [0.08, 10.06, 3.67], [2.69, 0.89, 4.6]], "Si": [[1.44, 4.51, 7.06], [5.68, 1.04, 7.25], [10.01, 7.87, 9.75], [8.29, 0.84, 10.64]], "Zn": [[1.05, 1.04, 3.55], [9.01, 2.83, 2.08], [0.84, 8.13, 3.22], [7.43, 4.42, 3.67], [6.7, 3.33, 9.22], [3.22, 10.47, 6.01], [3.58, 1.15, 9.63], [0.15, 9.57, 5.61], [3.4, 1.8, 2.07], [6.19, 4.0, 6.27], [4.36, 8.11, 10.44], [5.85, 9.82, 2.19], [8.86, 5.02, 6.79], [2.76, 7.24, 5.73], [6.03, 2.09, 1.34], [9.95, 4.35, 9.71], [2.31, 9.83, 1.08], [7.36, 8.65, 10.36], [7.98, 7.59, 4.29], [9.75, 2.94, 5.18], [8.53, 8.15, 6.97], [6.3, 6.47, 1.86], [3.07, 2.7, 5.09], [5.6, 8.87, 7.5], [4.23, 4.73, 3.61], [7.26, 10.08, 5.21], [5.6, 6.77, 5.34], [1.69, 5.92, 9.91], [10.62, 6.22, 4.83], [3.66, 7.13, 2.42], [5.76, 1.83, 4.08], [4.11, 4.33, 0.35], [4.19, 5.77, 8.15], [0.5, 1.6, 0.27], [8.59, 0.56, 7.56]]}}, "density": {"method": "The volume that VASP's r²SCAN+rVV10 gave after the learned potential's quench.", "known_error": "It was 4% from the measured density (root mean square) in 45 oxide glasses and dense films.", "g_per_cm3": 5.37}, "thermal_conductivity": {"method": "Calculated by the harmonic theory of Allen and Feldman, in r²SCAN+rVV10 without spin, by our plane-wave PAW DFT code. That relaxed the cell's atoms again at its volume, to 0.003 eV/Å, and found its force constants by perturbation theory, at 500 eV and Γ. They were interpolated to 4×4×4 wavevectors, with the long-ranged forces of the Born charges. A mode's diffusivity sums its couplings to the others by the heat flux, and we gave that sum's delta function a Gaussian's standard deviation of 0.99 meV, which is four spacings of the lower half of the modes. The modes have Bose–Einstein statistics, and the structure is frozen at every temperature. Anharmonicity, the long free paths of sound waves, any electrons' heat and a film's interfaces are left out.", "known_error": "It usually reads low, and it failed its check on films. For about 55 bulk oxide glasses at room temperature, it gave a median 0.8 of the measured value, and 0.65 to 1.1 for eight in ten. About a quarter of those were measured as diffusivities, which we multiplied by our own heat capacities. For 19 oxide and nitride films the median was 0.8 too, but that range was 0.5 to 1.6, and it predicted the changes between one laboratory's films no better than assuming none. In–Zn and In–Ga–Zn oxides read 0.45 to 0.75, and no oxide of Hf or Zr could be checked. Other temperatures are nearly unchecked, and the cold values can be much lower still, as Si₃N₄'s was at 100 K.", "at_300_k_w_per_m_k": 0.711, "along_x_y_and_z_at_300_k_w_per_m_k": [0.724, 0.675, 0.735], "by_temperature_w_per_m_k": {"100 K": 0.446, "150 K": 0.558, "200 K": 0.631, "250 K": 0.679, "300 K": 0.711, "400 K": 0.751, "500 K": 0.771, "600 K": 0.784}}, "dielectric_response": {"method": "Perturbation theory in r²SCAN+rVV10 by our DFT code, on a shifted 2×2×2 mesh, with the ions' part from the harmonic modes at Γ. One soft mode can dominate that part in a cell.", "known_error": "These weren't themselves checked against measurements. In 356 oxide cells both constants were a median 2% above those of a method in VASP, whose static constant erred by about 25% against measured oxides. That one was 1.6 to 1.8 times too high for five of nine films with much La or Zr, and only 0.4 to 0.6 of the four highest measured constants, those of Nb₂O₅, SrTa₂O₆, LaLuO₃ and a bismuth borate.", "electronic_dielectric_constant": 3.95, "static_dielectric_constant": 11.8, "mean_born_charges_e": {"In": 3.12, "O": -2.01, "Si": 3.2, "Zn": 2.08}}, "notes_on_the_results": {"remarks": ["1 of the 6 melts showed Bragg peaks at first, and ended amorphous only when cooled again, faster."]}, "run_times": ["r²SCAN+rVV10 relaxation, perturbation theory with a field and Allen–Feldman sums in our DFT code (97 atoms): 532 s on 16 vCPUs (AMD EPYC)."]}